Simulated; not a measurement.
{"formula": "HgRuCl6", "space_group": "C2/m", "property": "magnetocrystalline anisotropy and orbital moments", "method": {"name": "r²SCAN with spin–orbit coupling, in the projected form, by second variation, and then self-consistently", "program": "dft", "known_error": "Our tests hardly cover such a crystal, and so don't give its error. r²SCAN has no unique form for spins that can tilt. On 60 random magnets with small cells, in the DFT code but with older PAW data and coarser k-meshes, the spin–orbit part in its multicollinear form, which we trust less, differed from the projected form's by a median of 21%, and had the other sign for 6."}, "notes": ["These values belong to the calculated collinear order, which may well not be the real one, and another order would have others.", "In the calculated order, spins are opposed in half of the Ru–Ru pairs at 6.09 Å and in all at 6.31 Å. The real crystal's pattern can be another.", "With 4d and 5d ions we have set three insulators against measurements, whose sizes are uncertain by a factor of two or three. For SrRu₂O₆ and NaOsO₃ r²SCAN gave the measured easy axis, but a smaller size, by up to about five times, or fifteen with canting left out. For (NH₄)₂ReF₆, with rubidium standing in for its ammonium, it gave about twice the size that a powder's susceptibility suggests, and the other sign.", "The anisotropy is for 0 K, and includes the dipolar energy. We haven't tested the orbital moments against measurements.", "An element's sites are numbered as they come in the structure.", "The remaining notes are on the crystal's structure and ground state.", "Without a U, the gap in r²SCAN+rVV10 of a compound with moments on an open d shell can be several times too narrow.", "The magnetic orders were compared without spin–orbit coupling, which is strong on Ru, and can change which is lowest.", "r²SCAN+rVV10 can choose the wrong magnetic order, or give one to a crystal that really has none."], "caution": "Some of these results are doubtful; see the notes after them.", "structure": {"cell": {"a": 6.457, "b": 10.317, "c": 6.315, "beta": 109.74}, "sites": [["Hg", "2a", 0, 0, 0], ["Ru", "2d", 0, 0.5, 0.5], ["Cl", "4i", 0.276, 0, 0.7112], ["Cl", "8j", 0.2208, 0.3403, 0.7352]], "relaxed_in": "r²SCAN+rVV10", "starting_structure": "a calculated one from the Alexandria database"}, "values": {"anisotropy_constant_MJ_per_m3": 0.14, "anisotropy_energy_meV_per_magnetic_atom": 0.17, "easy_axis": "[0.90 0.01 1]", "hard_axis": "[1 0 −0.87]", "direction_is_clear_of_the_known_error": null, "orbital_moments_μB": {"spins along [0.90 0.01 1]": {"Ru": 0.06, "Cl1": 0.01, "Cl2": 0.005}, "spins along [−0.02 1 −0.03]": {"Ru": 0.051, "Cl1": 0.01, "Cl2": 0.004}}}, "ground_state": {"method": "r²SCAN+rVV10", "program": "dft", "energy_above_hull_meV_per_atom": 19, "magnetic_order": "antiferromagnetic"}, "notes_on_the_results": {"notes": ["These values may be far off, even in sign, since it is an insulator whose Ru has 3 of one spin's d orbitals, and 1 of the other's, over 80% full. If its 4d or 5d ion has four d electrons, as its orbitals' occupations suggest, spin–orbit coupling may really cancel the moment.", "Spin–orbit coupling is added to the collinear state by second variation, and then self-consistently. In r²SCAN the spin moments within atomic spheres are Ru ±1.25, Cl1 ±0.13 μB. Without spin–orbit coupling, and on a rough k-mesh, the gap is about 0.9 eV. With the coupling, the narrowest in the self-consistent runs is 0.83 eV.", "The easiest direction comes out as [0.90 0.01 1]. Spins along [−0.02 1 −0.03] cost 0.17 meV per magnetic atom more, and along [1 0 −0.87], the hardest, 5.33. The barrier between the first two is K = 0.14 MJ/m³. In our tests on insulators semilocal functionals have missed by as much as this K, so which direction is easiest is in some doubt. The order has less symmetry than the crystal, and this is for the domain whose spins are reversed by the shortest step along [1 −1 0] and kept by that along [110].", "In meV per magnetic atom, the energy along [−0.02 1 −0.03] less that along [0.90 0.01 1] is made of +0.172 from spin–orbit coupling in second variation, +0.000 from making it self-consistent and −0.001 from the dipolar fields between the atoms (without a sample's shape). Half the change in each element's spin–orbit energy is Hg +0.038, Ru +0.120, Cl +0.018. That splits what two elements cause together equally between them, and would add up to the first part if second order were exact.", "Orbital moments are means over a site's atoms, projected on orthogonalised (Löwdin) atomic orbitals, in second variation, and positive where parallel to the atom's spin.", "The dipolar part is summed over the spin density of the run without spin–orbit coupling. It leaves out each atom's field on itself, taking an atom to be all the points that lie nearest to it.", "In its projected form, r²SCAN sees the spin density only along the direction that is being tested, so a tilt of the spins away from that direction has no exchange field.", "The finest k-mesh has 480 points, with a smearing of 0.05 eV. The directions are compared by their free energies at that smearing. The PAW data and the cutoff, of 495 eV, are the defaults of the DFT code."]}, "run_times": {"this_property": ["r²SCAN single point (16 atoms, 60 k-points, spin-polarised): 29 s on 16 vCPUs (Intel Xeon).", "NumPy and SciPy, dipolar sum over the spin density: 9 s on 16 vCPUs (Intel Xeon).", "r²SCAN single point with force-theorem magnetic anisotropy, continued from the converged state (16 atoms, 60 k-points, 480-point k-mesh for the non-self-consistent bands, spin-polarised): 3.8 min on 16 vCPUs (Intel Xeon).", "r²SCAN+SOC single point, 6 runs (16 atoms, 480 k-points, non-collinear): 5.7 to 7.0 min each on 16 vCPUs (Intel Xeon), summing to 38 min.", "Together these used 11 vCPU-hours."]}}